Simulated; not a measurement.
{"formula": "Au7P10I", "space_group": "P-31m", "property": "band gap under pressure", "method": {"name": "r²SCAN, from cells of slightly less and more volume with the shape and atoms relaxed, at 0 K", "program": "dft", "known_error": "In our tests of r²SCAN on nine mostly stiff crystals without moments, the gap's dE/d ln V was on average 1.0 eV from the measured one and its dE/dP 7 meV per GPa, though a soft crystal's error per GPa can be many times that."}, "notes": ["The slopes leave out spin–orbit coupling, which can change them.", "The remaining notes are on the crystal's structure and ground state.", "With spin–orbit coupling a gap in r²SCAN is usually too narrow, so it needn't be nearer the real one than the gap without."], "caution": "The crystal's structure or ground state is in some doubt; see the notes after the results.", "structure": {"cell": {"a": 6.236, "c": 11.148}, "sites": [["Au", "2c", "1/3", "2/3", 0], ["Au", "2e", 0, 0, 0.2782], ["Au", "3g", 0.5, 0, 0.5], ["P", "4h", "1/3", "2/3", 0.2079], ["P", "6k", 0.375, 0, 0.301], ["I", "1a", 0, 0, 0]], "relaxed_in": "r²SCAN", "starting_structure": "a measured one from the Crystallography Open Database"}, "values": {"gap_slope_with_pressure_meV_per_GPa": -25.5, "gap_slope_with_log_volume_eV": 2.29, "least_direct_gap_slope_with_log_volume_eV": 3.12, "hydrostatic_bulk_modulus_GPa": 89.8}, "ground_state": {"method": "r²SCAN", "program": "dft", "energy_above_hull_meV_per_atom": 0, "band_gap_eV": 0.68, "band_gap_with_spin_orbit_eV": 0.57, "magnetic_order": "none"}, "notes_on_the_results": {"notes": ["With 2% less and more volume (steps of 0.02 in ln V), and the shape and atoms relaxed, the pressure changes by +1.89 and −1.71 GPa, which is a bulk modulus of 89.8 GPa. Each 1% of volume changes a by 0.40% and c by 0.19%.", "The r²SCAN gap changes by −47 meV when squeezed and by +44 meV when stretched, so dE/d ln V is 2.29 eV and dE/dP is −25.5 meV per GPa.", "The least direct gap changes by −64 meV when squeezed and by +61 meV when stretched, so its dE/d ln V is 3.12 eV and its dE/dP is −34.7 meV per GPa.", "The remaining notes are on the crystal's structure and ground state.", "In our tests on compounds of Rh, Ir, Pd, Pt or Au with oxygen or a halogen, so narrow a gap in r²SCAN was typically 45 to 65% narrower than HSE06's, which may itself be too wide."]}, "run_times": {"this_property": ["r²SCAN relaxation in a fixed cell, 5 runs (18 atoms, 144 k-points): from 15 s (3 steps) to 30 s (4 steps) on 16 vCPUs (AMD EPYC), summing to 1.7 min.", "r²SCAN single point with band energies, 3 runs (18 atoms, 75 k-points, bands at 31 k-points): 11 to 14 s each on 16 vCPUs (AMD EPYC), summing to 36 s.", "Together these used 36 vCPU-minutes."]}}